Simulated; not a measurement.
{"material": "Mo on BP(001)", "family": "semiconductors under one contact", "design": {"semiconductor": "BP", "face": "(001)", "contact": "Mo"}, "name": "Mo on BP(001)", "semiconductor": "BP", "semiconductor_face": "(001)", "contact": "Mo", "contact_structure": "bcc", "contact_space_group": "Im-3m", "spin": "none, so any magnetic order is left out", "terminating_element": null, "segregated_element": null, "method": "Periodic cells of alternating semiconductor and contact, each with two interfaces and its own orientation of the contact, which takes the strain. The learned potential PET-MAD chose each cell's endings and arrangement. Our DFT code then relaxed all but the semiconductor's middle in r²SCAN (PAW, 480 eV). A barrier joins r²SCAN's Fermi level to the bulk's HSE06 band edges through the electrostatic potential in that middle, with spin–orbit coupling in the valence edge. It and the interface energy are means of the cell's two interfaces. The interface energy is against the bulk semiconductor and the strained contact, whose strain energy is the learned potential's, at the chemical potentials given, and against the pure element for any added atoms. A relaxation has settled once its forces are under 0.12 eV/Å and the next step promises under 0.03 eV, or once they are under 0.35 eV/Å and two steps have gained under 0.03 eV.", "check_against_measurements": {"summary": "The calculated electron barriers were compared with 84 published values, for cleanly laid metals and a few silicides on 16 semiconductors, and their difference between two semiconductors under one contact was 0.42 eV off (root mean square), or 0.38 eV without two partly finished cases. Diamond, SiC, GaN and ZnO were then set aside, as their barriers had been 0.6 to 1.2 eV off in separate checks of changing the contact, and on the other eleven it was 0.30 eV off, against 0.58 eV for predicting none, with barriers that were 0.16 eV too low on average, and nearly 0.4 eV on ZnS, ZnTe and CdTe. The difference between two contacts on one III–V crystal was worse than predicting none, and so was that between two nitrides or other such compounds on Si or Ge. On Ge, counting a later comparison, six of the seven contacts that were calculated under 0.35 eV measure 0.49 to 0.60. The ordered alloys, InAs, GaSb, AlSb, AlP, BP, BAs, BeTe, CdSe, the polar faces of CdS, compound contacts on any of these but Si and Ge, hole barriers, interface energies and the effect of changing the face are unchecked.", "properties": {"electron barrier": {"bar": "missed, with an error in a change of 0.42 eV, against a bar of 0.40 and 1.50 for predicting no change, once two partly finished cases are counted", "least_change_taken_as_resolved": "0.45 eV"}}, "failed": {"a barrier's change between two contacts on one III–V crystal": "an error in a change of 0.22 eV, against a bar of 0.40 and 0.17 for predicting no change", "a barrier's change between two nitrides or other such compounds on Si or Ge": "an error in a change of 0.36 eV, against a bar of 0.40 and 0.26 for predicting no change"}}, "notes": ["with one cell, the barrier is that of the arrangement found, and another search could give a different one", "every interface is clean and at 0 K; the search lets the outer 3 to 4 Å of each crystal mix, which for a reactive metal can take up most or all of the contact, as that may be only 11 Å thick", "the search is short and can miss the lowest arrangement, and the barriers have no image lowering or band bending", "the k-mesh is shifted to leave out the zone's centre, so states at a band's very edge aren't sampled; a negative barrier means that the Fermi level lies in the band, and its size is rough", "VASP supplied the band edges' small steps from the k-mesh to the true extrema, and the spin–orbit shift"], "caution": "Some of these results are doubtful; see the notes after them.", "electron_barrier_eV": 1.57, "hole_barrier_eV": 0.37, "hse06_band_gap_eV": 1.95, "interface_energy_J_per_m2": 1.15, "values_are": "means over the cells", "cells_without_a_result": 0, "barrier_standard_error_eV": 0.14, "barrier_standard_error_is": "from the 0.14 eV by which such a contact's cells usually scatter", "chemical_potentials_against_the_elements_eV": {"B": -0.48, "P": -0.48, "Mo": 0.0}, "cells": [{"contact_face": "(100)", "contact_strains_percent": [1.7, 1.7], "area_angstrom2": 41.1, "formula": "B40Mo36P44", "electron_barrier_eV": 1.57, "hole_barrier_eV": 0.37, "interface_energy_J_per_m2": 1.15, "k_mesh": [4, 4, 1], "largest_force_eV_per_angstrom": 0.081, "relaxation_settled": true, "thickest_mixed_layer_angstrom": 0.0, "contact_atoms": 36, "contact_atoms_over_3.6_angstrom_from_the_semiconductors": 28, "structure_from_the_learned_potential": {"lattice_angstrom": [[6.409, 0.0, 0.0], [0.0, 6.409, 0.0], [1.578, -1.621, 38.986]], "species": ["Mo", "Mo", "Mo", "Mo", "Mo", "Mo", "Mo", "Mo", "Mo", "Mo", "Mo", "Mo", "P", "P", "P", "P", "B", "B", "B", "B", "P", "P", "P", "P", "B", "B", "B", "B", "P", "P", "P", "P", "B", "B", "B", "B", "P", "P", "P", "P", "B", "B", "B", "B", "P", "P", "P", "P", "B", "B", "B", "B", "P", "P", "P", "P", "B", "B", "B", "B", "P", "P", "P", "P", "B", "B", "B", "B", "P", "P", "P", "P", "B", "B", "B", "B", "P", "P", "P", "P", "B", "B", "B", "B", "P", "P", "P", "P", "B", "B", "B", "B", "P", "P", "P", "P", "Mo", "Mo", "Mo", "Mo", "Mo", "Mo", "Mo", "Mo", "Mo", "Mo", "Mo", "Mo", "Mo", "Mo", "Mo", "Mo", "Mo", "Mo", "Mo", "Mo", "Mo", "Mo", "Mo", "Mo"], "cartesian_positions_angstrom": [[1.613, 4.801, -15.227], [1.613, 1.596, -15.227], [4.817, 4.801, -15.227], [4.817, 1.596, -15.227], [6.422, 3.195, -13.63], [3.217, -0.009, -13.63], [6.422, -0.009, -13.63], [3.217, 3.195, -13.63], [1.616, 1.606, -12.112], [4.821, 1.606, -12.112], [4.821, 4.811, -12.112], [1.616, 4.811, -12.112], [1.606, 6.413, -10.231], [4.811, 3.208, -10.231], [4.81, 6.413, -10.231], [1.605, 3.208, -10.232], [3.207, 6.41, -9.076], [6.412, 3.206, -9.077], [6.412, 6.41, -9.077], [3.207, 3.206, -9.078], [3.207, 4.808, -7.945], [6.412, 1.604, -7.945], [6.411, 4.808, -7.946], [3.207, 1.604, -7.946], [1.605, 4.808, -6.806], [4.81, 1.603, -6.806], [1.605, 1.603, -6.804], [4.81, 4.808, -6.805], [1.604, 0.001, -5.672], [1.604, 3.206, -5.672], [4.808, 0.002, -5.671], [4.808, 3.205, -5.672], [3.206, 3.205, -4.534], [3.206, 0.0, -4.534], [6.41, 3.205, -4.534], [6.411, 0.0, -4.534], [3.205, 4.807, -3.399], [3.205, 1.602, -3.399], [6.409, 4.807, -3.399], [6.409, 1.602, -3.399], [4.807, 1.602, -2.266], [4.807, 4.807, -2.266], [1.602, 1.602, -2.266], [1.602, 4.807, -2.266], [4.807, 3.205, -1.133], [4.807, 0.0, -1.133], [1.602, 3.205, -1.133], [1.602, 0.0, -1.133], [0.0, 0.0, 0.0], [0.0, 3.205, 0.0], [3.205, 0.0, 0.0], [3.205, 3.205, 0.0], [0.0, 1.602, 1.133], [0.0, 4.807, 1.133], [3.205, 1.602, 1.133], [3.205, 4.807, 1.133], [1.602, 4.807, 2.266], [1.602, 1.602, 2.266], [4.807, 4.807, 2.266], [4.807, 1.602, 2.266], [1.602, 0.0, 3.399], [1.602, 3.205, 3.399], [4.807, 0.0, 3.399], [4.807, 3.205, 3.399], [3.204, 3.205, 4.536], [3.205, 0.001, 4.535], [0.0, 3.205, 4.536], [-0.0, 0.001, 4.535], [3.204, 4.807, 5.672], [3.203, 1.602, 5.672], [-0.001, 4.807, 5.672], [-0.001, 1.602, 5.672], [4.806, 1.601, 6.807], [1.602, 4.806, 6.808], [4.806, 4.807, 6.808], [1.601, 1.603, 6.808], [4.805, 3.203, 7.944], [4.805, 6.409, 7.946], [1.6, 6.409, 7.944], [1.601, 3.204, 7.946], [3.203, 3.203, 9.078], [6.407, 3.203, 9.078], [6.407, 6.408, 9.078], [3.202, 6.408, 9.078], [6.406, 1.6, 10.218], [3.201, 4.804, 10.218], [3.202, 1.6, 10.218], [6.407, 4.805, 10.218], [4.804, 1.601, 11.35], [1.599, 1.601, 11.349], [1.599, 4.806, 11.35], [4.804, 4.806, 11.349], [4.802, -0.001, 12.504], [1.597, 3.204, 12.504], [4.802, 3.204, 12.504], [1.597, -0.001, 12.504], [6.406, 3.178, 14.388], [3.202, 6.382, 14.388], [3.202, 3.178, 14.388], [6.406, 6.382, 14.388], [1.594, 4.778, 15.908], [1.594, 1.573, 15.908], [4.799, 1.573, 15.908], [4.799, 4.778, 15.908], [6.399, 3.175, 17.503], [3.194, 3.175, 17.503], [3.194, 6.38, 17.503], [6.399, 6.38, 17.503], [1.592, 1.575, 19.054], [1.592, 4.779, 19.054], [4.796, 1.575, 19.054], [4.796, 4.779, 19.054], [6.398, 3.178, 20.631], [6.398, 6.382, 20.631], [3.193, 3.178, 20.631], [3.193, 6.382, 20.631], [4.795, 4.781, 22.208], [4.795, 1.577, 22.208], [1.59, 4.781, 22.208], [1.59, 1.577, 22.208]]}, "structure_relaxed_in_r2scan": {"lattice_angstrom": [[6.409, 0.0, 0.0], [0.0, 6.409, 0.0], [1.577, -1.633, 38.969]], "species": ["Mo", "Mo", "Mo", "Mo", "Mo", "Mo", "Mo", "Mo", "Mo", "Mo", "Mo", "Mo", "P", "P", "P", "P", "B", "B", "B", "B", "P", "P", "P", "P", "B", "B", "B", "B", "P", "P", "P", "P", "B", "B", "B", "B", "P", "P", "P", "P", "B", "B", "B", "B", "P", "P", "P", "P", "B", "B", "B", "B", "P", "P", "P", "P", "B", "B", "B", "B", "P", "P", "P", "P", "B", "B", "B", "B", "P", "P", "P", "P", "B", "B", "B", "B", "P", "P", "P", "P", "B", "B", "B", "B", "P", "P", "P", "P", "B", "B", "B", "B", "P", "P", "P", "P", "Mo", "Mo", "Mo", "Mo", "Mo", "Mo", "Mo", "Mo", "Mo", "Mo", "Mo", "Mo", "Mo", "Mo", "Mo", "Mo", "Mo", "Mo", "Mo", "Mo", "Mo", "Mo", "Mo", "Mo"], "cartesian_positions_angstrom": [[1.618, 4.807, -15.23], [1.618, 1.603, -15.23], [4.822, 4.807, -15.23], [4.822, 1.603, -15.23], [6.425, 3.205, -13.612], [3.221, 0.001, -13.612], [6.425, 0.001, -13.612], [3.221, 3.205, -13.612], [1.616, 1.6, -12.122], [4.821, 1.6, -12.121], [4.821, 4.805, -12.121], [1.616, 4.805, -12.122], [1.603, 6.408, -10.222], [4.808, 3.204, -10.222], [4.808, 6.408, -10.222], [1.603, 3.204, -10.222], [3.206, 6.409, -9.081], [6.41, 3.204, -9.081], [6.41, 6.409, -9.081], [3.206, 3.204, -9.081], [3.206, 4.807, -7.948], [6.41, 1.602, -7.948], [6.41, 4.807, -7.948], [3.206, 1.602, -7.948], [1.603, 4.807, -6.812], [4.808, 1.602, -6.811], [1.603, 1.602, -6.811], [4.808, 4.807, -6.81], [1.603, -0.0, -5.676], [1.603, 3.205, -5.676], [4.808, 0.0, -5.675], [4.807, 3.204, -5.675], [3.205, 3.205, -4.538], [3.205, -0.0, -4.538], [6.41, 3.205, -4.538], [6.41, 0.0, -4.538], [3.205, 4.807, -3.399], [3.205, 1.602, -3.399], [6.409, 4.807, -3.399], [6.409, 1.602, -3.399], [4.807, 1.602, -2.266], [4.807, 4.807, -2.266], [1.602, 1.602, -2.266], [1.602, 4.807, -2.266], [4.807, 3.205, -1.133], [4.807, 0.0, -1.133], [1.602, 3.205, -1.133], [1.602, 0.0, -1.133], [0.0, 0.0, 0.0], [0.0, 3.205, 0.0], [3.205, 0.0, 0.0], [3.205, 3.205, 0.0], [0.0, 1.602, 1.133], [0.0, 4.807, 1.133], [3.205, 1.602, 1.133], [3.205, 4.807, 1.133], [1.602, 4.807, 2.266], [1.602, 1.602, 2.266], [4.807, 4.807, 2.266], [4.807, 1.602, 2.266], [1.602, 0.0, 3.399], [1.602, 3.205, 3.399], [4.807, 0.0, 3.399], [4.807, 3.205, 3.399], [3.204, 3.205, 4.537], [3.204, -0.0, 4.537], [-0.0, 3.204, 4.537], [-0.0, -0.0, 4.537], [3.204, 4.807, 5.674], [3.204, 1.602, 5.674], [-0.001, 4.807, 5.674], [-0.001, 1.602, 5.674], [4.806, 1.603, 6.813], [1.601, 4.808, 6.813], [4.806, 4.807, 6.812], [1.601, 1.603, 6.813], [4.806, 3.205, 7.95], [4.805, 6.41, 7.95], [1.601, 6.41, 7.951], [1.601, 3.205, 7.95], [3.203, 3.206, 9.086], [6.407, 3.206, 9.086], [6.407, 6.41, 9.087], [3.203, 6.41, 9.087], [6.407, 1.604, 10.224], [3.202, 4.808, 10.224], [3.202, 1.604, 10.224], [6.407, 4.808, 10.224], [4.804, 1.603, 11.357], [1.6, 1.603, 11.357], [1.6, 4.808, 11.357], [4.804, 4.808, 11.357], [4.804, 0.002, 12.499], [1.599, 3.206, 12.498], [4.804, 3.206, 12.499], [1.599, 0.002, 12.499], [6.404, 3.178, 14.398], [3.2, 6.383, 14.398], [3.2, 3.178, 14.398], [6.404, 6.383, 14.398], [1.598, 4.779, 15.891], [1.598, 1.574, 15.891], [4.802, 1.574, 15.891], [4.802, 4.779, 15.891], [6.403, 3.176, 17.507], [3.199, 3.176, 17.507], [3.199, 6.381, 17.507], [6.403, 6.381, 17.507], [1.595, 1.57, 19.041], [1.595, 4.775, 19.041], [4.8, 1.57, 19.041], [4.8, 4.775, 19.041], [6.402, 3.177, 20.624], [6.402, 6.381, 20.624], [3.197, 3.177, 20.624], [3.197, 6.381, 20.624], [4.799, 4.777, 22.207], [4.799, 1.572, 22.207], [1.594, 4.777, 22.207], [1.594, 1.572, 22.207]]}}], "notes_on_the_results": {"notes": ["in cell 1 the two interfaces together are rich in the semiconductor's anions, as the search could choose among a face's endings and add atoms; a real contact with fewer to draw on could have another barrier", "the chemical potentials given are in the middle of the range that the two crystals allow; the search could add or remove atoms at those, as if from a reservoir, and the interface energy includes what that gained; had the two crystals been their only source, with pure elements left over, the same cells would give about 1.5 J/m², or less if those elements reacted in turn"]}, "run_times": ["structure search with the learned potential PET-MAD, 2 runs (120 to 126 atoms): 549 to 600 s each on 16 vCPUs (AMD EPYC).", "r²SCAN relaxation in our DFT code (120 atoms): 41 s on 16 vCPUs (AMD EPYC).", "r²SCAN single point in our DFT code (120 atoms): 262 s on 16 vCPUs (AMD EPYC)."]}